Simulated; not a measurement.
{"formula": "SrZrO3", "space_group": "Pnma", "property": "the gap and the moments in a hybrid functional", "method": {"name": "a hybrid functional, starting from the crystal as relaxed in r²SCAN", "program": "dft", "settings": {"hybrid": "B3LYP"}, "run_in": "B3LYP", "as_run": ["The DFT code calculated the crystal as relaxed in r²SCAN, with no atom moved, in B3LYP, which has 20% exact exchange at every range, with parameters fitted to molecules."], "in_general": "Bands and any moments are made self-consistent in the hybrid from the ground state's magnetic order, with atoms held and without spin–orbit coupling. The less a crystal screens, the more exact exchange it needs. In our tests against 125 nonmagnetic solids' measured gaps, HSE06 was mostly nearer where PBE0 gave under 5 eV, which averaged 0.5 too wide. PBE0 was nearer above. Beyond 6.5 eV both fell short. The DFT code gives the levels and the moments, and our own scripts find the band edges among them."}, "notes": ["The DFT code calculated the crystal as relaxed in r²SCAN, with no atom moved, in B3LYP, which has 20% exact exchange at every range, with parameters fitted to molecules."], "structure": {"cell": {"a": 5.839, "b": 8.209, "c": 5.794}, "sites": [["Sr", "4c", 0.0303, 0.25, 0.4933], ["Zr", "4a", 0, 0, 0], ["O", "4c", 0.4814, 0.25, 0.5744], ["O", "8d", 0.2147, 0.5393, 0.7145]], "relaxed_in": "r²SCAN", "starting_structure": "a measured one from the Crystallography Open Database"}, "values": {"band_gap_by_B3LYP_in_eV": 5.68}, "notes_on_the_results": {"notes": ["Band gap (B3LYP): 5.68 eV, indirect, from the zone-boundary point k = (0.5, 0, 0.5) to Γ. The least direct gap is 5.71 eV, at Γ. r²SCAN's own gap is 4.29 eV, from a point near k = (0, 0.08, 0.12) to Γ, and its least direct gap is 4.31 eV. Here k is in the reciprocal axes of the conventional cell."]}, "run_times": {"this_calculation": ["B3LYP single point with band energies (20 atoms, 24 k-points, bands at 7 k-points): 42 s on 16 vCPUs (Intel Xeon)."]}}